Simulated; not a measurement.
{"material": "Fm-3m ErSb(100) on Pm-3m TiIr₃(100)", "family": "joints between two conductors", "design": {"substrate": "TiIr3", "film": "ErSb", "fit": 1}, "method": "One abrupt interface between two stoichiometric slabs in vacuum, at 0 K, with the film strained to the substrate. Indices are on the axes of each space group's standard setting. Each crystal was relaxed beforehand in r²SCAN+rVV10 in VASP. The learned potential PET-MAD ranked its faces and endings, and with D3 chose the arrangement, and but for magnetic metals and some other magnets set the film's thinning and inner displacements and each slab's far face, which DFT holds as they are. r²SCAN+rVV10 in our DFT code (PAW, 480 eV, dipole correction) relaxed up to 6 Å on each side of the interface, and the same atoms of each slab alone, for up to three pairs of endings. The values are those of the pair with the highest work of separation less the cost of its two cuts, which is the potential's less what the bare slabs gain in DFT.", "check_against_measurements": {"summary": "The works were compared with published values for 30 pairs. The 6 pairs of solid elements, whose values rest on estimated surface energies, were 0.27 J/m² off (root mean square), but the 24 of a metal on a carbide, nitride or boride, mostly measured as liquid drops and then raised by 28% (the median by which the solid metals' calculated surface energies exceed their liquids' measured surface tensions), were 1.3 J/m² too high on average, and their differences hardly beat predicting none (1.15 against 1.26 J/m²). The work functions of 41 faces, nearly all of elements, were 0.31 eV off, and 0.11 eV too low on average. Works between other compounds, and the distance, are unchecked. About a fifth of the library was added after this comparison: most of its magnets, ordered alloys and semimetals, every crystal of over 24 atoms, and those with Pr, Nd or a noble gas.", "properties": {"work of separation": {"bar": "missed, with an error in a change of 1.18 J/m², against a bar of 0.45 and 1.44 for predicting no change", "least_change_taken_as_resolved": "1.45 J/m²"}, "contact potential": {"bar": "missed, with an error in a change of 0.41 eV, against a bar of 0.30 and 0.82 for predicting no change", "least_change_taken_as_resolved": "0.45 eV"}}}, "known_limit": "Where our DFT code holds a lanthanide's 4f shell in the core, it uses pslibrary's PAW files with an added f projector. That projector was set by agreement with VASP, so a repeat in VASP isn't wholly independent.", "warnings": ["The 4f electrons of Er are held in the core, as for a trivalent atom, by pslibrary's PAW files with an added f projector that was set by agreement with VASP.", "Nothing tests whether the two crystals would react, or whether this interface could be grown. Other faces, endings or oxygen contents can give very different values."], "caution": "Some of these results are doubtful; see the notes after them.", "substrate": {"formula": "TiIr3", "space_group": "Pm-3m", "lattice_lengths_A": [3.841, 3.841, 3.841], "face": "(100)", "cells_in_the_ending": 1, "outer_planes_before_relaxing": "Ir₂, TiIr at 1.9 Å", "bare_work_function_eV": 5.16}, "film": {"formula": "ErSb", "space_group": "Fm-3m", "lattice_lengths_A": [6.12, 6.12, 6.12], "face": "(100)", "cells_in_the_ending": 1, "outer_planes_before_relaxing": "ErSb, ErSb at 3.1 Å", "note": "The lattice lengths are the unstrained crystal's, and the bare levels the strained film's.", "bare_work_function_eV": 4.13}, "fit": "4 cells of ErSb(100) on 5 of TiIr₃(100), with [01-1] along [012], in 73.8 Å² and 92 atoms; the film is strained by −0.8% and −0.8% in the plane and +0.4% along its normal", "values": {"work_of_separation_J_per_m2": 3.06, "shortest_distance_across_A": 2.65, "contact_potential_eV": -1.03}, "standard_errors": {}, "definitions": {"work_of_separation_J_per_m2": "The energy to part the interface into two relaxed slabs, with the film still strained.", "shortest_distance_across_A": "The shortest distance between an atom of the substrate and one of the film.", "contact_potential_eV": "The film's work function less the substrate's, on the bare faces that join."}, "search": ["the learned potential PET-MAD, with D3's dispersion, relaxed 32 placings of 2 pairs of endings, and has a work of separation of 3.19 J/m² for this one", "TiIr₃ ends, before relaxing and in one cell of its face, in Ir₂, TiIr at 1.9 Å", "ErSb ends, before relaxing and in one cell of its face, in ErSb, ErSb at 3.1 Å", "the potential has no spin, and was given Y in place of Er"], "other_endings": ["in the same DFT with TiIr₃ ending in TiIr, Ir₂ at 1.9 Å, which ranks 0.32 J/m² behind: contact potential −0.97 eV and work of separation 2.75 J/m² (its joined cell's furthest atom, of Ti, moved 0.29 Å)"], "bonding": "shortest distance across 2.65 Å (Er–Ir, the film's atom first); contacts within 1.17 times their covalent radii and 0.7 Å of both atoms' shortest: Er–Ir 13.6 per nm² at 2.65–3.03 Å, Sb–Ir 10.8 per nm² at 2.70–2.71 Å", "structure": {"cell_A": [[3.841, 7.682, 0.0], [-7.682, 3.841, 0.0], [0.0, 0.0, 34.56]], "symbols": "Ti Ir Ir Ir Ti Ir Ir Ir Ti Ir Ir Ir Ti Ir Ir Ir Ti Ir Ir Ir Ti Ir Ir Ir Ti Ir Ir Ir Ti Ir Ir Ir Ti Ir Ir Ir Ti Ir Ir Ir Ti Ir Ir Ir Ti Ir Ir Ir Ti Ir Ir Ir Ti Ir Ir Ir Ti Ir Ir Ir Er Sb Er Sb Er Sb Er Sb Er Sb Er Sb Er Sb Er Sb Er Sb Er Sb Er Sb Er Sb Er Sb Er Sb Er Sb Er Sb", "substrate_atoms": 60, "positions_from_the_learned_potential_A": [[-3.84, 3.84, 6.72], [-1.92, 5.76, 6.62], [-3.84, 5.76, 8.51], [-1.92, 3.84, 8.51], [-3.84, 3.84, 10.5], [-1.92, 5.76, 10.44], [-3.84, 5.77, 12.35], [-1.92, 3.84, 12.38], [-3.87, 3.86, 14.3], [-1.91, 5.82, 14.31], [-3.85, 5.77, 16.16], [-1.92, 3.84, 15.99], [-3.84, 7.68, 6.72], [-1.92, 9.6, 6.62], [-3.84, 9.6, 8.51], [-1.92, 7.68, 8.51], [-3.84, 7.68, 10.5], [-1.92, 9.6, 10.44], [-3.84, 9.6, 12.38], [-1.92, 7.69, 12.35], [-3.86, 7.65, 14.29], [-1.86, 9.59, 14.32], [-3.84, 9.6, 15.99], [-1.94, 7.71, 16.17], [-7.68, 3.84, 6.72], [-5.76, 5.76, 6.62], [0.0, 1.92, 8.51], [-5.76, 3.84, 8.51], [3.84, 7.68, 10.5], [-5.76, 5.76, 10.44], [-0.0, 1.92, 12.35], [-5.76, 3.84, 12.35], [-7.67, 3.87, 14.29], [-5.76, 5.76, 14.33], [0.01, 1.91, 16.17], [-5.75, 3.85, 16.17], [0.0, 3.84, 6.72], [1.92, 5.76, 6.62], [0.0, 5.76, 8.51], [-5.76, 7.68, 8.51], [-0.0, 3.84, 10.5], [1.92, 5.76, 10.44], [-0.01, 5.76, 12.35], [1.92, 3.84, 12.35], [0.03, 3.82, 14.3], [1.86, 5.77, 14.32], [-0.03, 5.74, 16.17], [1.91, 3.83, 16.17], [0.0, 7.68, 6.72], [-1.92, 1.92, 6.62], [0.0, 9.6, 8.51], [1.92, 7.68, 8.51], [-0.0, 7.68, 10.5], [-1.92, 1.92, 10.44], [-3.83, 1.92, 12.35], [1.92, 7.67, 12.35], [-0.0, 7.68, 14.36], [-1.94, 1.86, 14.31], [-3.81, 1.95, 16.18], [1.94, 7.65, 16.17], [-2.89, 6.72, 27.66], [-5.77, 5.76, 27.94], [-5.77, 5.75, 24.75], [-2.89, 6.72, 24.67], [-2.89, 6.73, 21.56], [-5.77, 5.77, 21.66], [-5.77, 5.76, 18.56], [-2.89, 6.72, 18.49], [-4.81, 2.88, 27.66], [-3.85, 9.6, 27.94], [-3.85, 9.59, 24.75], [-4.81, 2.88, 24.67], [-4.81, 2.88, 21.56], [-3.85, 9.61, 21.71], [-3.85, 9.61, 18.66], [-4.83, 2.88, 18.49], [0.95, 4.8, 27.66], [-1.93, 3.84, 27.94], [-1.92, 3.83, 24.75], [0.95, 4.8, 24.67], [0.95, 4.81, 21.56], [-1.93, 3.85, 21.7], [-1.93, 3.85, 18.66], [0.96, 4.81, 18.49], [-0.97, 0.95, 27.66], [-0.01, 7.68, 27.94], [-0.0, 7.67, 24.75], [-0.97, 0.96, 24.67], [-0.97, 0.97, 21.56], [-0.01, 7.69, 21.63], [-0.01, 7.68, 18.48], [-0.98, 0.98, 18.49]], "relaxed_positions_A": [[-3.84, 3.84, 6.72], [-1.92, 5.76, 6.62], [-3.84, 5.76, 8.51], [-1.92, 3.84, 8.51], [-3.84, 3.84, 10.5], [-1.92, 5.76, 10.44], [-3.84, 5.76, 12.35], [-1.92, 3.84, 12.38], [-3.87, 3.86, 14.27], [-1.91, 5.82, 14.31], [-3.85, 5.77, 16.18], [-1.92, 3.84, 16.01], [-3.84, 7.68, 6.72], [-1.92, 9.6, 6.62], [-3.84, 9.6, 8.51], [-1.92, 7.68, 8.51], [-3.84, 7.68, 10.5], [-1.92, 9.6, 10.44], [-3.84, 9.6, 12.38], [-1.92, 7.69, 12.35], [-3.86, 7.65, 14.27], [-1.86, 9.59, 14.31], [-3.84, 9.6, 16.01], [-1.95, 7.73, 16.19], [-7.68, 3.84, 6.72], [-5.76, 5.76, 6.62], [0.0, 1.92, 8.51], [-5.76, 3.84, 8.51], [3.84, 7.68, 10.5], [-5.76, 5.76, 10.44], [-0.0, 1.92, 12.35], [-5.76, 3.84, 12.35], [-7.67, 3.87, 14.27], [-5.76, 5.76, 14.33], [0.0, 1.91, 16.18], [-5.75, 3.84, 16.18], [0.0, 3.84, 6.72], [1.92, 5.76, 6.62], [0.0, 5.76, 8.51], [-5.76, 7.68, 8.51], [-0.0, 3.84, 10.5], [1.92, 5.76, 10.44], [-0.01, 5.76, 12.35], [1.92, 3.84, 12.35], [0.03, 3.82, 14.27], [1.86, 5.77, 14.31], [-0.05, 5.73, 16.19], [1.9, 3.84, 16.18], [0.0, 7.68, 6.72], [-1.92, 1.92, 6.62], [0.0, 9.6, 8.51], [1.92, 7.68, 8.51], [-0.0, 7.68, 10.5], [-1.92, 1.92, 10.44], [-3.84, 1.92, 12.35], [1.92, 7.67, 12.35], [-0.0, 7.68, 14.33], [-1.94, 1.86, 14.31], [-3.79, 1.95, 16.19], [1.95, 7.63, 16.19], [-2.89, 6.72, 27.64], [-5.77, 5.76, 27.92], [-5.77, 5.76, 24.73], [-2.89, 6.72, 24.64], [-2.88, 6.72, 21.61], [-5.77, 5.76, 21.62], [-5.77, 5.76, 18.52], [-2.89, 6.72, 18.52], [-4.81, 2.88, 27.64], [-3.85, 9.61, 27.92], [-3.85, 9.6, 24.73], [-4.81, 2.88, 24.64], [-4.81, 2.88, 21.61], [-3.85, 9.61, 21.68], [-3.86, 9.61, 18.66], [-4.82, 2.87, 18.52], [0.95, 4.8, 27.64], [-1.93, 3.84, 27.92], [-1.93, 3.84, 24.73], [0.95, 4.8, 24.64], [0.95, 4.81, 21.61], [-1.93, 3.84, 21.68], [-1.94, 3.85, 18.66], [0.96, 4.8, 18.52], [-0.97, 0.96, 27.64], [-0.01, 7.68, 27.92], [-0.01, 7.68, 24.73], [-0.97, 0.96, 24.64], [-0.98, 0.97, 21.61], [-0.01, 7.69, 21.6], [-0.01, 7.68, 18.43], [-0.97, 0.98, 18.52]], "largest_force_eV_per_A": 0.043}, "notes_on_the_results": {"warnings": ["ErSb has few states at its Fermi level, which its faces, strain or doping can therefore move, and it's calculated without spin–orbit coupling."]}, "run_times": ["structure search with the learned potential PET-MAD and D3 (92 atoms): 184 s on 16 vCPUs (AMD EPYC).", "r²SCAN+rVV10 relaxation of a slab in our DFT code, 5 runs (32 to 92 atoms): 24 to 340 s each on 16 vCPUs (AMD EPYC, Intel Xeon).", "r²SCAN+rVV10 single point of a slab in our DFT code, 4 runs (60 to 92 atoms): 45 to 688 s each on 60 vCPUs (AMD EPYC, Intel Xeon).", "r²SCAN+rVV10 single point of a slab in our DFT code (32 atoms): 57 s on 16 vCPUs (AMD EPYC)."]}